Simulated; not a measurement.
{"material": "amorphous SiO₂/largely crystalline HfO₂ with an oxide layer of 75% P and 25% Y", "family": "dipole layers between amorphous silica and largely crystalline hafnia", "design": {"dopant": "P", "codopant": "Y", "share": 25}, "added_cations_1e14_per_cm2": {"P": 5.44, "Y": 1.81}, "method": "Learned potentials made this structure. NEP89 quenched the two films, and PET-MAD relaxed them, and then, with every mass set to 25 u, melted the middle of the stack at 5000 K, held it at 3200 K for 4.5 ps, cooled it to 1400 K in 9 ps and then to 100 K, and relaxed it. r²SCAN at 500 eV (PAW, Γ point, dipole correction) then relaxed it for up to 12 steps, towards 0.12 eV/Å. Atoms tagged 0 stayed where the potentials put them, and those tagged 2 moved as one body. The undoped stacks' and crystalline oxides' values were calculated beforehand in the DFT code, with the same PAW files. A threshold shift is the vacuum step of a blank, which is the same stack with a layer of HfO₂, less this stack's. Each film's order is measured by the strongest Bragg peak of its outermost 12 cations, which is 1 in a perfect crystal. With only that many atoms, even a glass has a sizeable peak by chance. They are mostly atoms that are held during the melt, so either film can be less ordered nearer the layer. A cell counts only if a chain of bonds to oxygen joins the silica to the hafnia. By our own rule, a bond is within 1.25 times the sum of two covalent radii, or 3.1 Å for Ag, Cd, Hg, Tl, Pb, Bi and Po. This test wasn't applied to the blank's cells, or to those of the check against measurements. In trials with P alone, no chain of bonds joined the silica to the hafnia in 3 of 16 cells. The shift of such a cell is that of two separate faces with the oxide between them, and not of a bonded gate stack.", "check_against_measurements": "This method missed its check: for six elements, differences between mean shifts were 0.32 V off, where 0.25 was allowed and predicting no change gives 0.44. That supports a large change's direction, and not its size. The other quantities are unchecked. No measured shift was compared for P. Measured with Y alone, in other stacks: −0.14 V for 0.1 nm of its oxide, and −0.22 V for 0.7 nm (Zheng et al., IEEE Transactions on Electron Devices, 2022).", "limits": "There is no silicon channel, gate metal or fixed charge, and the layer was put at the interface by hand. The potentials have no explicit long-range electrostatics. PET-MAD's energies favour large dipoles more than r²SCAN's do, so it probably exaggerates differences between layers. The slab's free faces can set its gap. The melt's height is fixed by an assumed volume for each oxide, which the added thickness mostly repeats.", "zero_of_the_shifts": "The blank only adds HfO₂ to HfO₂, which should shift nothing, yet its vacuum step lies 0.26 ± 0.05 V from that of the stack with no layer, for an unknown cause. So the zero of these shifts is unsure by about that much, and those from the blank were mostly more negative than the measured ones.", "threshold_shift_of_all_cells_V": {"mean": -0.42, "standard_error": 0.111, "cells": 114, "mean_from_the_stack_with_no_layer": -0.139}, "r2SCAN": {"vacuum_step_hafnia_less_silica_eV": 1.151, "slab_gap_eV": 2.744, "highest_filled_state_shares": {"O": 0.94, "Si": 0.0, "Hf": 0.06, "P": 0.0, "Y": 0.0}, "lowest_empty_state_shares": {"O": 0.66, "Si": 0.33, "Hf": 0.0, "P": 0.0, "Y": 0.01}, "threshold_shift_V": -2.49, "largest_force_left_eV_per_angstrom": 0.064, "dopants": {"P": {"effective_coordination_number": 3.87, "oxygen_bond_angstrom": 1.539, "share_of_its_oxygens_on_Si": 0.3, "share_of_its_oxygens_on_Hf": 0.39}, "Y": {"effective_coordination_number": 4.33, "oxygen_bond_angstrom": 2.221, "share_of_its_oxygens_on_Si": 0.5, "share_of_its_oxygens_on_Hf": 0.1}}, "strongest_Bragg_peak_of_the_outermost": {"Hf": 1.0, "Si": 0.49}, "fewest_bonds_to_cut_to_part_the_films": 5, "Si_O_Si_bridges": 42, "oxygens_on_one_Si": 11, "O_O_bonds": 0}, "structure_from_the_learned_potentials": {"cell_angstrom": [10.5, 10.5, 30.0], "elements": "O Si O O O O Si O O O Si O O O Si O O Si O Si O Si O O O Si O Si Si O Si Si O O O O Si O O O O O Si O O O O O Si Si Si Si O O O O O O O O Si O O Si Si Si O O Si O Si O Hf O O O Hf Hf Hf O O O Hf Hf O O O Hf Hf O O Hf O O O O Hf O O Hf Hf Hf O O O O O O Hf O Hf O O O O O Hf O Hf Hf O Hf O Hf O O O O O O Hf O Hf O O O O O Hf Hf O O O O O O P O O Y O P P P P O O Y O P O O O O O O O O O O", "tags": "10101111011001011011101010001011110111000010000100101010010000010110110022222221112212211212111112211222112221112121212121212121221122121211121111111111111111111111111111", "positions_angstrom": [[5.937, 1.446, 13.236], [9.276, 6.598, 8.72], [1.482, 9.543, 12.832], [2.996, 5.014, 5.003], [7.578, 1.246, 11.314], [7.409, 8.203, 12.111], [10.105, 5.474, 13.318], [9.498, 9.216, 10.901], [1.563, 6.036, 6.734], [8.544, 6.766, 10.196], [0.827, 8.328, 14.019], [9.256, 2.443, 7.288], [2.486, 1.594, 8.728], [4.45, 9.829, 17.474], [8.118, 1.306, 7.177], [7.087, 9.457, 9.939], [2.2, 3.802, 13.49], [5.619, 5.34, 8.274], [2.846, 0.447, 11.103], [3.676, 0.548, 9.778], [7.775, 3.322, 13.333], [3.418, 9.474, 7.258], [1.079, 1.647, 12.678], [8.483, 7.932, 8.202], [3.373, 0.898, 13.58], [4.455, 5.193, 5.706], [5.246, 6.572, 5.344], [1.819, 4.564, 6.071], [4.651, 1.645, 14.168], [4.248, 5.209, 7.364], [2.226, 0.44, 12.589], [1.082, 2.417, 9.628], [0.644, 6.699, 13.524], [0.091, 4.364, 12.175], [0.328, 7.123, 8.667], [6.248, 5.923, 12.218], [8.18, 8.378, 10.672], [1.969, 3.189, 10.787], [0.644, 3.569, 8.575], [4.739, 2.2, 7.42], [10.146, 8.079, 6.293], [4.772, 8.794, 6.682], [7.266, 6.884, 13.023], [6.522, 4.073, 7.755], [7.016, 1.912, 6.143], [3.622, 9.763, 8.86], [6.17, 6.789, 7.802], [5.212, 0.931, 10.066], [5.922, 2.996, 6.664], [5.887, 7.631, 6.429], [6.837, 0.549, 9.948], [8.675, 8.676, 6.776], [9.892, 9.024, 14.004], [8.685, 10.321, 6.825], [0.055, 1.405, 10.184], [0.257, 4.085, 5.968], [2.465, 3.141, 6.592], [8.658, 6.085, 13.074], [2.119, 8.528, 7.111], [7.323, 1.287, 8.592], [10.026, 3.853, 7.421], [3.101, 0.407, 6.524], [5.366, 3.873, 5.404], [5.449, 4.863, 11.382], [0.922, 7.451, 7.173], [6.889, 2.368, 12.323], [6.134, 3.398, 11.359], [9.201, 5.213, 7.822], [1.282, 3.262, 12.255], [5.254, 5.296, 9.841], [3.167, 1.871, 7.272], [7.318, 8.254, 5.939], [9.68, 2.4, 23.467], [8.325, 9.404, 24.928], [3.074, 5.9, 24.937], [8.324, 5.899, 24.929], [9.692, 5.898, 23.46], [7.023, 4.147, 24.566], [9.692, 9.401, 23.458], [9.28, 5.885, 21.316], [4.198, 0.631, 19.684], [1.635, 9.37, 20.641], [1.778, 7.649, 24.567], [7.029, 7.65, 24.558], [3.87, 7.509, 19.167], [8.266, 0.664, 22.977], [5.875, 2.402, 24.995], [0.119, 2.444, 19.576], [7.981, 7.591, 20.851], [3.016, 4.142, 22.986], [7.594, 6.212, 16.46], [1.77, 0.652, 24.574], [6.902, 2.549, 20.902], [4.139, 9.288, 21.327], [3.622, 5.656, 14.544], [6.787, 5.802, 21.041], [5.456, 9.434, 19.704], [0.622, 2.4, 24.997], [5.545, 4.147, 23.182], [5.311, 2.343, 19.671], [2.724, 4.241, 20.911], [4.44, 5.9, 23.465], [0.296, 4.147, 23.184], [5.884, 5.905, 24.987], [1.226, 4.461, 19.215], [9.435, 2.445, 21.303], [3.029, 7.652, 22.983], [5.544, 0.654, 23.182], [4.428, 2.401, 23.474], [1.089, 7.126, 19.15], [2.729, 0.651, 20.942], [1.738, 5.885, 21.331], [5.886, 9.398, 24.988], [1.829, 1.17, 19.034], [5.555, 7.651, 23.171], [8.139, 3.265, 15.907], [7.023, 0.653, 24.566], [9.378, 1.745, 14.224], [4.44, 9.402, 23.466], [10.427, 9.158, 19.473], [3.066, 2.403, 24.955], [2.682, 7.534, 20.851], [8.267, 4.141, 22.978], [8.12, 4.254, 20.843], [0.633, 5.903, 24.991], [6.903, 9.429, 21.153], [3.074, 9.403, 24.939], [4.131, 2.416, 21.372], [0.296, 0.654, 23.183], [3.015, 0.664, 22.988], [5.362, 5.947, 19.598], [6.422, 7.673, 19.391], [1.771, 4.147, 24.573], [8.316, 2.402, 24.946], [4.445, 3.265, 14.305], [0.307, 7.65, 23.174], [9.101, 3.662, 19.077], [8.28, 7.652, 22.973], [8.048, 0.658, 20.821], [8.326, 4.678, 17.443], [9.635, 0.605, 19.461], [0.632, 9.397, 24.99], [4.22, 4.147, 19.453], [9.439, 9.355, 21.315], [1.913, 8.323, 15.173], [6.641, 0.609, 19.323], [6.668, 7.407, 16.038], [4.917, 0.83, 15.527], [4.807, 1.966, 17.635], [3.218, 7.638, 16.771], [7.14, 8.748, 16.388], [4.283, 0.739, 16.949], [1.403, 0.781, 17.593], [8.813, 3.091, 14.544], [0.995, 5.769, 18.345], [6.6, 7.206, 14.439], [1.591, 2.484, 21.02], [9.721, 0.066, 12.495], [4.214, 5.97, 21.303], [3.597, 4.47, 13.707], [10.122, 5.633, 17.665], [2.695, 0.939, 16.655], [6.798, 4.601, 18.754], [0.388, 1.852, 17.297], [5.259, 7.017, 16.539], [9.813, 4.322, 14.52], [9.018, 7.904, 19.205], [0.986, 9.814, 17.642], [4.039, 4.655, 12.2], [2.105, 5.843, 17.307]]}, "structure_after_r2SCAN": {"cell_angstrom": [10.5, 10.5, 30.0], "elements": "O Si O O O O Si O O O Si O O O Si O O Si O Si O Si O O O Si O Si Si O Si Si O O O O Si O O O O O Si O O O O O Si Si Si Si O O O O O O O O Si O O Si Si Si O O Si O Si O Hf O O O Hf Hf Hf O O O Hf Hf O O O Hf Hf O O Hf O O O O Hf O O Hf Hf Hf O O O O O O Hf O Hf O O O O O Hf O Hf Hf O Hf O Hf O O O O O O Hf O Hf O O O O O Hf Hf O O O O O O P O O Y O P P P P O O Y O P O O O O O O O O O O", "tags": "10101111011001011011101010001011110111000010000100101010010000010110110022222221112212211212111112211222112221112121212121212121221122121211121111111111111111111111111111", "positions_angstrom": [[5.756, 1.371, 13.042], [9.276, 6.598, 8.72], [1.328, 9.38, 12.884], [2.996, 5.014, 5.003], [7.556, 1.158, 11.294], [7.373, 8.101, 12.134], [9.981, 5.261, 13.325], [9.451, 9.182, 11.054], [1.563, 6.036, 6.734], [8.545, 6.756, 10.188], [0.821, 8.023, 14.072], [9.256, 2.443, 7.288], [2.486, 1.594, 8.728], [4.383, 9.547, 17.27], [8.118, 1.306, 7.177], [7.08, 9.411, 9.933], [2.116, 3.614, 13.405], [5.619, 5.34, 8.274], [2.726, 0.276, 11.058], [3.634, 0.522, 9.804], [7.694, 3.136, 13.346], [3.418, 9.474, 7.258], [0.871, 1.445, 12.586], [8.483, 7.932, 8.202], [3.202, 0.809, 13.478], [4.455, 5.193, 5.706], [5.246, 6.572, 5.344], [1.819, 4.564, 6.071], [4.523, 1.473, 14.065], [4.248, 5.209, 7.364], [2.052, 0.267, 12.532], [1.01, 2.321, 9.545], [0.576, 6.436, 13.51], [-0.07, 4.148, 12.174], [0.328, 7.123, 8.667], [6.112, 5.867, 12.214], [8.16, 8.348, 10.716], [1.837, 3.021, 10.78], [0.644, 3.569, 8.575], [4.739, 2.2, 7.42], [10.146, 8.079, 6.293], [4.772, 8.794, 6.682], [7.182, 6.763, 13.028], [6.522, 4.073, 7.755], [7.016, 1.912, 6.143], [3.622, 9.763, 8.86], [6.17, 6.789, 7.802], [5.181, 0.898, 10.068], [5.922, 2.996, 6.664], [5.887, 7.631, 6.429], [6.826, 0.509, 9.936], [8.675, 8.676, 6.776], [9.864, 8.658, 14.222], [8.685, 10.321, 6.825], [-0.031, 1.245, 9.848], [0.257, 4.085, 5.968], [2.465, 3.141, 6.592], [8.548, 5.906, 13.056], [2.119, 8.528, 7.111], [7.323, 1.287, 8.592], [10.026, 3.853, 7.421], [3.101, 0.407, 6.524], [5.366, 3.873, 5.404], [5.422, 4.755, 11.349], [0.922, 7.451, 7.173], [6.833, 2.273, 12.254], [6.256, 3.379, 11.246], [9.201, 5.213, 7.822], [1.133, 3.062, 12.233], [5.215, 5.262, 9.824], [3.167, 1.871, 7.272], [7.318, 8.254, 5.939], [9.604, 2.124, 23.291], [8.249, 9.128, 24.752], [2.998, 5.624, 24.761], [8.249, 5.624, 24.753], [9.617, 5.623, 23.284], [6.947, 3.871, 24.39], [9.616, 9.125, 23.282], [9.228, 5.615, 21.138], [4.115, 0.327, 19.478], [1.566, 9.087, 20.446], [1.702, 7.374, 24.391], [6.954, 7.374, 24.382], [3.873, 7.297, 19.02], [8.19, 0.388, 22.801], [5.799, 2.126, 24.819], [0.063, 2.183, 19.428], [7.951, 7.327, 20.683], [2.94, 3.866, 22.81], [7.708, 6.092, 16.308], [1.694, 0.376, 24.398], [6.844, 2.296, 20.686], [4.06, 9.022, 21.162], [3.579, 5.508, 14.358], [6.718, 5.541, 20.912], [5.408, 9.146, 19.565], [0.546, 2.124, 24.821], [5.469, 3.872, 23.006], [5.237, 2.037, 19.506], [2.687, 3.974, 20.733], [4.364, 5.624, 23.289], [0.221, 3.872, 23.008], [5.809, 5.629, 24.811], [1.263, 4.169, 19.002], [9.368, 2.169, 21.119], [2.953, 7.376, 22.807], [5.468, 0.378, 23.006], [4.352, 2.126, 23.298], [1.166, 6.841, 18.885], [2.667, 0.366, 20.766], [1.67, 5.605, 21.13], [5.81, 9.123, 24.812], [1.747, 0.889, 18.846], [5.479, 7.376, 22.995], [7.987, 3.074, 15.895], [6.947, 0.377, 24.39], [9.27, 1.549, 14.283], [4.364, 9.126, 23.29], [10.373, 8.916, 19.285], [2.99, 2.127, 24.779], [2.62, 7.256, 20.695], [8.191, 3.865, 22.802], [8.06, 4.011, 20.687], [0.557, 5.628, 24.815], [6.841, 9.168, 20.996], [2.998, 9.127, 24.763], [4.06, 2.112, 21.184], [0.22, 0.378, 23.007], [2.939, 0.388, 22.812], [5.34, 5.696, 19.447], [6.416, 7.411, 19.242], [1.696, 3.871, 24.397], [8.241, 2.126, 24.77], [4.322, 3.081, 14.31], [0.231, 7.375, 22.998], [9.117, 3.473, 18.925], [8.204, 7.376, 22.797], [7.982, 0.397, 20.643], [8.361, 4.531, 17.345], [9.559, 0.349, 19.272], [0.556, 9.122, 24.814], [4.238, 3.873, 19.292], [9.373, 9.09, 21.119], [1.995, 8.046, 15.102], [6.574, 0.329, 19.153], [6.674, 7.224, 16.042], [4.853, 0.559, 15.337], [4.746, 1.682, 17.45], [3.267, 7.36, 16.755], [7.056, 8.584, 16.424], [4.208, 0.459, 16.773], [1.32, 0.529, 17.403], [8.696, 2.898, 14.569], [1.075, 5.467, 18.122], [6.535, 7.133, 14.426], [1.536, 2.213, 20.842], [9.555, -0.262, 12.894], [4.137, 5.706, 21.116], [3.526, 4.262, 13.623], [10.223, 5.354, 17.402], [2.633, 0.665, 16.47], [6.842, 4.473, 18.594], [0.338, 1.611, 17.067], [5.316, 6.699, 16.554], [9.704, 4.12, 14.535], [9.037, 7.582, 19.039], [0.885, 9.57, 17.426], [4.033, 4.339, 12.115], [2.208, 5.499, 17.104]]}, "notes_on_the_results": {"note": "This is one small cell. Its step scatters from cell to cell by 0.6 to 1.2 V, depending on the layer, so only the mean of many is a prediction. A state's shares are as the DFT code divides it among the atoms, and another division would give other shares. In 26 of the 114 cells in the mean, cutting 3 bonds or fewer would part the two films. The other 88 have a mean shift of −0.44 ± 0.13 V."}, "run_times": ["melt and quench of 2 cells with the learned potential PET-MAD, 64 runs (170 atoms): 2,610 to 5,539 s each on 4 vCPUs (AMD EPYC, Intel Xeon).", "r²SCAN relaxation, 128 runs (170 atoms): 126 to 662 s each on 16 vCPUs (AMD EPYC, Intel Xeon).", "HSE06 single point, 3 runs (170 atoms): 481 to 887 s each on 16 vCPUs (AMD EPYC, Intel Xeon)."]}